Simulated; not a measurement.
{"property": "binding of a point defect to a dislocation", "host": "Si", "host_structure": "diamond-cubic", "dislocation": "perfect screw dislocation", "burgers_vector": "1/2⟨110⟩, 3.85 Å long", "line": "⟨110⟩", "form": "glide set, reconstructed with a double period, which in r²SCAN lies 0.08 eV/Å above the lowest form found", "defect": "Pb in place of Si", "series": ["Substitutes for Si, and its vacancy, at the perfect screw dislocation (glide set) in Si, by defect", "Pb in place of Si at the dislocations of Si, by dislocation", "Substitutional Pb at the perfect screw dislocation (glide set) in diamond-cubic elements, by host"], "definition": "The defect's energy in the perfect crystal less that at its best place found at the core, each over the same cell without it, so that a positive value means attraction. The defect is defined by the atoms added and removed, and may take any shape. The main value has the Fermi level at the middle of each method's own gap, and on each side the charge that HSE06 makes stable there, among those found. The cores' own bands keep their filling.", "cell": "A periodic cell of 576 atoms, 15.4 Å long along the line, has two straight dislocations of opposite sign. Each lies 19 Å from the nearest other, and the cell was strained to cancel its mean stress, except along the line. They were begun undissociated, and the cell is too small for widely split partials. One dislocation takes the defect.", "method": "Plane-wave PAW DFT in our DFT code, at 0 K, with no vibrations or spin–orbit coupling. Every run has a cutoff of 330 eV (the middle of its fade, and below the program's default for many elements) and Gaussian smearing of 0.01 eV. r²SCAN relaxed the structures, at its own lattice. The values in HSE06 and a dielectric-dependent r²SCAN hybrid (8.5% exact exchange, which is 1/ε∞ in r²SCAN) are single points on those. Each supercell's energy follows our DFT code's search for lower electronic states, magnetic ones included. The reference is a perfect supercell of 576 atoms with the same length along the line. Forces are under 0.02 eV/Å, at the k-point (¼, ¼, ¼). Charged cells have Kumagai and Oba's correction, with r²SCAN's static permittivity (a mean of 11.7), and the two cells are aligned by the potential at the atoms farthest from the cores. A charge counts only where our own test finds its carriers bound to the defect, and not spread through the cell or along a core. A carrier that only a hybrid's own relaxation would trap is missed.", "search": "At the core the learned potential PET-MAD made 63 relaxations, from unlike sites and from random leaps. At each charge of the main search another learned potential relaxed 42 starts. DFT relaxed 12 structures: the lowest of those and some sites picked for their strain or bonding, and at other charges its own lowest and some with a bond opened. The perfect crystal was searched likewise, with 3 in DFT.", "known_errors": "This kind of calculation missed its small check against measurements. In Si, r²SCAN binds neutral O 44% and neutral B 90% more strongly than measured, and neutral Au 53% more weakly, though measurements average over sites. A weaker check of sites, mostly against images of nitride alloys, passed with 9 of 10: in eight cases in GaN, AlN and diamond (four from one experiment) r²SCAN puts the solute on the observed side of the core, as its size alone would, and in GaN it picks the dislocation that gathers more Al, but not the one that gathers more Mg. Binding energies in other hosts, and the charge levels, are unchecked. In 15 repeats, a cell with 1.8 times the atoms changed r²SCAN's binding by 0.025 eV (3%) on average, and by up to 0.08 eV (20%) for a charged dopant in GaAs. In 5, a longer line changed it by 0.016 eV (1%) on average. In 29 random cases, two searches from different seeds, one twice as wide and neither with exchanges of atoms, gave main values within 0.05 eV in 25. For a vacancy and an interstitial in SiC they differed by 0.6 and 0.7 eV (19 and 66%). In 6 cases the energy at some charge differed by over 0.1 eV, so the other charges and the levels are less sure. On 67 bindings in 14 semiconductors, r²SCAN in VASP differed by 0.024 eV (2%) on average, and at most by 0.18 eV (43%), for Cu in InP. That leaves out five in which VASP ended in another spin state, and those in which it gave no value. In 58 tests of r²SCAN, PBEsol and RPBE on small cells, these settings gave forces within 0.5% of those at 600 eV with the default cores.", "charge": {"at_the_core": 0, "in_the_perfect_crystal": 0}, "binding_energy_eV": {"r²SCAN": 0.42, "HSE06": 0.4, "dielectric-dependent r²SCAN hybrid": 0.41}, "agreement": "All find attraction. They span 0.02 eV, or 5% of their mean size.", "by_charge": {"+2": {"r²SCAN at the core": "leaves holes in a band", "r²SCAN in the perfect crystal": "leaves holes in a band"}, "0": {"r²SCAN at the core": "4 Si at 2.59–2.65 Å, 0.0 μB", "r²SCAN in the perfect crystal": "4 Si at 2.58 Å, 0.0 μB", "binding_eV": {"r²SCAN": 0.42, "HSE06": 0.4}}, "−2": {"r²SCAN at the core": "leaves electrons in a band", "r²SCAN in the perfect crystal": "leaves electrons in a band"}}, "charge_levels": {"about": "Transitions between the charges that count, in eV above the perfect crystal's valence edge, so with no shallow, hydrogen-like ones. HSE06 has only the charges that r²SCAN makes stable in or near its gap, at the core or in the crystal. The core's are given only within the window in which the clean core stays neutral, as judged by the clean array's bands and by opening a bond to trap two carriers.", "r²SCAN": {"crystal's_gap": 0.77, "in_the_perfect_crystal": "none found", "window": [0.21, 0.57], "at_the_core": "none found", "binding_eV_with_the_Fermi_level_at_the_window's_ends": [0.42, 0.42]}, "HSE06": {"crystal's_gap": 1.15, "in_the_perfect_crystal": "none found", "window": [0.22, 0.95], "at_the_core": "none found", "binding_eV_with_the_Fermi_level_at_the_window's_ends": [0.4, 0.4]}}, "by_place": {"about": "r²SCAN's binding at each unlike place that it relaxed, with the charge 0 there and in the perfect crystal.", "columns": ["x from the core's middle (Å)", "y", "the clean site's volume (% over the crystal's)", "nearest atoms", "binding (eV)"], "rows": [[-2.8, -0.3, 4.8, "4 Si at 2.59–2.65 Å", 0.42], [0.7, -2.7, 4.9, "4 Si at 2.59–2.64 Å", 0.42], [0.7, -0.5, 4.7, "4 Si at 2.57–2.73 Å", 0.41], [2.7, 2.6, 1.9, "4 Si at 2.55–2.68 Å", 0.31], [-9.4, -9.8, 0.1, "4 Si at 2.58 Å", 0.01, "between the dislocations"], [-4.1, 0.5, -3.7, "4 Si at 2.54–2.63 Å", -0.1]]}, "structures_in_r²SCAN": {"about": "Of the main states. Atoms are given in Å from the guest, with z along the line, and at the core y normal to {111}. The crystal's nearest neighbours are 2.36 Å apart. A Löwdin charge depends on its basis, and suits only a comparison of the two places.", "clean_core": {"period_ang": 7.7, "in_7.70_ang_of_line": {"rings_of_3_4_5_or_7_atoms": {"5": 4, "7": 8}, "atoms_without_their_four_usual_neighbours": {}}, "shortest_and_longest_bonds_ang": {"Si–Si": [2.29, 2.52]}, "least_and_greatest_bond_angle_deg": [92, 126]}, "at_the_core": {"ang_from_the_core's_middle": 2.8, "clean_site's_Voronoi_volume_percent_over_the_crystal's": 4.8, "clean_site's_neighbours": {"Si": 4}, "electron's_potential_energy_at_the_clean_site_over_the_far_atoms'_eV": -0.12, "nearest_atoms": "4 Si at 2.59–2.65 Å", "ang_off_its_site": 0.07, "host_atoms_that_moved_over_0.3_bonds": 0, "Lowdin_charge_e": 0.08, "moment_added_to_the_cell_muB": 0.0, "atoms": ["Pb 0.00 0.00 0.00", "Si -1.25 0.83 2.11", "Si -1.41 0.85 -2.06", "Si 2.20 0.96 -1.09", "Si 0.05 -2.55 0.72", "Si 1.22 -3.20 -1.14", "Si 3.61 -0.23 0.35", "Si -0.15 -0.04 -3.76", "Si -1.27 3.15 1.66", "Si -2.20 -3.20 0.53", "Si 2.11 3.23 -0.69", "Si 0.04 -2.36 -3.18", "Si -3.52 -0.05 -1.84", "Si -3.42 -0.05 2.05", "Si -0.17 -0.05 4.03", "Si -1.28 3.18 -2.25", "Si 1.98 0.88 -3.54", "Si 0.98 3.82 1.37"]}, "in_the_perfect_crystal": {"nearest_atoms": "4 Si at 2.58 Å", "ang_off_its_site": 0.0, "host_atoms_that_moved_over_0.3_bonds": 0, "Lowdin_charge_e": 0.08, "moment_added_to_the_cell_muB": 0.0, "relaxation_volume_from_the_cell's_pressure_ang3": 14.3, "atoms": ["Pb 0.00 0.00 0.00", "Si 1.22 -0.86 2.10", "Si 1.22 -0.86 -2.10", "Si -2.43 -0.86 0.00", "Si 0.00 2.58 0.00", "Si 0.00 0.00 3.89", "Si 0.00 0.00 -3.90", "Si -3.38 0.00 1.95", "Si -2.26 -3.19 0.00", "Si -3.38 0.00 -1.95", "Si -1.13 3.19 1.95", "Si 2.26 3.19 0.00", "Si -1.13 3.19 -1.95", "Si 1.13 -3.19 1.95", "Si 3.39 0.00 1.95", "Si 1.13 -3.19 -1.96", "Si 3.39 0.00 -1.95"]}}, "run_times": ["r²SCAN relaxation of the host alone in the dipole's cell, with a search for lower electronic states, in our DFT code (576 atoms): 301 s on 32 vCPUs (AMD EPYC).", "a search of a defect's sites and shapes, with the learned potential PET-MAD, 2 runs (576 atoms): 127 to 171 s each on 16 vCPUs (AMD EPYC, Intel Xeon).", "r²SCAN relaxation of the defect in the dipole's cell, with a search for lower electronic states, in our DFT code, 12 runs (576 atoms): 26 to 45 s each on one H100.", "relaxations with a learned potential, and not DFT, 6 runs (576 atoms): 3 to 6 s each on one shared H100.", "HSE06 single point of the defect in the dipole's cell, with a search for lower electronic states, in our DFT code (576 atoms): 47 s on one H100.", "HSE06 single point of the host alone in the dipole's cell, with a search for lower electronic states, in our DFT code (576 atoms): 44 s on one H200.", "r²SCAN relaxation of carriers that the clean core traps, in the dipole's cell, with a search for lower electronic states, in our DFT code, 2 runs (576 atoms): 362 to 719 s each on 32 vCPUs (AMD EPYC).", "dielectric-dependent r²SCAN hybrid single point of the defect in the dipole's cell, with a search for lower electronic states, in our DFT code (576 atoms): 62 s on one H100.", "dielectric-dependent r²SCAN hybrid single point of the host alone in the dipole's cell, with a search for lower electronic states, in our DFT code (576 atoms): 59 s on one H200.", "r²SCAN relaxation of the host alone in the perfect supercell, with a search for lower electronic states, in our DFT code (576 atoms): 321 s on 32 vCPUs (AMD EPYC).", "r²SCAN relaxation of the defect in the perfect supercell, with a search for lower electronic states, in our DFT code, 3 runs (576 atoms): 392 to 534 s each on 32 vCPUs (AMD EPYC).", "HSE06 single point of the defect in the perfect supercell, with a search for lower electronic states, in our DFT code (576 atoms): 47 s on one H200.", "HSE06 single point of the host alone in the perfect supercell, with a search for lower electronic states, in our DFT code (576 atoms): 47 s on one H100.", "dielectric-dependent r²SCAN hybrid single point of the defect in the perfect supercell, with a search for lower electronic states, in our DFT code (576 atoms): 61 s on one H200.", "dielectric-dependent r²SCAN hybrid single point of the host alone in the perfect supercell, with a search for lower electronic states, in our DFT code (576 atoms): 56 s on one H200."]}